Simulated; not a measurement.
{"formula": "Bi2SF4", "space_group": "P4_2/mnm", "property": "band gap under pressure", "method": {"name": "r²SCAN, from cells of slightly less and more volume with the shape and atoms relaxed, at 0 K", "program": "dft", "known_error": "In our tests of r²SCAN on nine mostly stiff crystals without moments, the gap's dE/d ln V was on average 1.0 eV from the measured one and its dE/dP 7 meV per GPa, though a soft crystal's error per GPa can be many times that."}, "notes": ["The slopes leave out spin–orbit coupling, which can change them.", "The remaining notes are on the crystal's structure and ground state.", "Without spin–orbit coupling, the gap in r²SCAN of a compound of Pb, Bi or Po can be far wider than the real one, as it is in PbTe and Bi₂Te₃.", "With spin–orbit coupling a gap in r²SCAN is usually too narrow, so it needn't be nearer the real one than the gap without."], "caution": "Some of these results are doubtful; see the notes after them.", "values": {"gap_slope_with_pressure_meV_per_GPa": -9.9, "gap_slope_with_log_volume_eV": 1.06, "least_direct_gap_slope_with_log_volume_eV": 0.6, "hydrostatic_bulk_modulus_GPa": 107}, "structure": {"cell": {"a": 7.305, "c": 3.895}, "sites": [["Bi", "4f", 0.2839, 0.2839, 0], ["S", "2a", 0, 0, 0], ["F", "8i", 0.1642, 0.5899, 0]], "relaxed_in": "r²SCAN", "starting_structure": "a calculated one from the Alexandria database"}, "ground_state": {"method": "r²SCAN", "program": "dft", "energy_above_hull_meV_per_atom": 52, "band_gap_eV": 2.01, "band_gap_with_spin_orbit_eV": 1.08, "magnetic_order": "none"}, "notes_on_the_results": {"notes": ["With 2% less and more volume (steps of 0.02 in ln V), and the shape and atoms relaxed, the pressure changes by +2.24 and −2.05 GPa, which is a bulk modulus of 107 GPa. Each 1% of volume changes a by 0.40% and c by 0.20%.", "The r²SCAN gap changes by −22 meV when squeezed and by +21 meV when stretched, so dE/d ln V is 1.06 eV and dE/dP is −9.9 meV per GPa.", "The least direct gap changes by −12 meV when squeezed and by +12 meV when stretched, so its dE/d ln V is 0.60 eV and its dE/dP is −5.6 meV per GPa.", "A slope of under 1 eV in the volume is within the method's error, so even its sign is unsure."]}, "run_times": {"this_property": ["r²SCAN relaxation in a fixed cell, 5 runs (14 atoms, 180 k-points): from 6 s (1 step) to 11 s (5 steps) on 16 vCPUs (AMD EPYC), summing to 45 s.", "r²SCAN single point with band energies, 3 runs (14 atoms, bands at 27 k-points): from 10 s to 13 s (both of those: 48 k-points) on 4 vCPUs (AMD EPYC), summing to 34 s.", "Together these used 14 vCPU-minutes."]}}